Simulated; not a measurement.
{"formula": "Na3ReCl7", "space_group": "Cm", "property": "orbital make-up of the electronic states", "method": {"name": "r²SCAN+rVV10, with Löwdin's projections of the states", "program": "our DFT code", "known_error": "In our tests on 61 crystals, our DFT code and VASP agreed within 0.05 eV on a centre and 1 point on a share nine times in ten, but another choice of orbitals often changes a share by 10 to 60% of itself, and typically moves a centre by 0.1 eV, or by 0.3 for an early metal's d and 0.7 for a metal's p."}, "notes": ["Our DFT code projects the states on free atoms' orbitals, made orthogonal by Löwdin's method, and our own script averages over energy, so counts and shares are approximate.", "A shell's centre is the mean energy of the middle 80% of its filled states, over all its element's atoms, and its marks are the means around their 10% and 90% points. Its count includes its share of the bonds, so a formally empty shell has one too.", "Energies are from the valence-band top, and states are counted down to −12 eV, or −17 for Cl 3p. A shell may have gaps between its marks, so its centre is a mean and needn't be a level. Weight in a distant band can pull a mark far out, and the centre too.", "The shares of the highest filled and the lowest empty state are means over any states that are degenerate with them. Those within 0.3 eV can differ, since a flatter band nearby can outweigh that state.", "The rest of the states lies in shells that aren't named, such as most elements' outer s, or in no orbital, as between the atoms. Most metals' empty p shells aren't projected on, so their neighbours' counts and shares take in part of that weight.", "These states are calculated without spin–orbit coupling, which would split Re 5d.", "The remaining notes are on the crystal's structure and ground state.", "Without a U, the gap in r²SCAN+rVV10 of a compound with moments on an open d shell can be several times too narrow.", "With spin–orbit coupling a gap in r²SCAN+rVV10 is usually too narrow, so it needn't be nearer the real one than the gap without.", "The magnetic orders were compared without spin–orbit coupling, which is strong on Re, and can change which is lowest.", "r²SCAN+rVV10 can choose the wrong magnetic order, or give one to a crystal that really has none."], "values": {"filled_shells": {"Re 5d": {"electrons_per_atom": 4.9, "centre_eV": -2.95, "lower_mark_eV": -4.7, "upper_mark_eV": -0.1}, "Cl 3p": {"electrons_per_atom": 5.5, "centre_eV": -2.45, "lower_mark_eV": -4.5, "upper_mark_eV": -1.0}}, "shares_within_0.3_eV_of_the_valence_band_top_percent": {"Re 5d": 54, "Cl 3p": 44, "the rest": 2}, "shares_within_0.3_eV_of_the_conduction_band_bottom_percent": {"Re 5d": 76, "Cl 3p": 20, "the rest": 4}, "shares_of_the_highest_filled_state_percent": {"Re 5d": 53, "Cl 3p": 46, "the rest": 2}, "shares_of_the_lowest_empty_state_percent": {"Re 5d": 77, "Cl 3p": 18, "the rest": 5}}, "structure": {"cell": {"a": 10.729, "b": 8.537, "c": 6.608, "beta": 94.6}, "sites": [["Na", "2a", 0, 0, 0], ["Na", "4b", 0.1732, 0.2677, 0.4726], ["Re", "2a", 0.6595, 0, 0.9709], ["Cl", "2a", 0.0753, 0, 0.3883], ["Cl", "2a", 0.5344, 0, 0.2478], ["Cl", "2a", 0.7939, 0, 0.6953], ["Cl", "4b", 0.0332, 0.3041, 0.8037], ["Cl", "4b", 0.29, 0.3037, 0.1233]], "relaxed_in": "r²SCAN+rVV10", "starting_structure": "a calculated one from the Alexandria database"}, "ground_state": {"method": "r²SCAN+rVV10", "program": "our DFT code", "energy_above_hull_meV_per_atom": 79, "magnetic_order": "antiferromagnetic"}, "run_times": {"this_property": ["Our DFT code, r²SCAN+rVV10 single point with density of states (22 atoms, 4×4×4 k-mesh, 8×8×8 k-mesh for the density of states, spin-polarised): 4.3 min on 16 vCPUs (Intel Xeon)."]}}